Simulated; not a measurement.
{"formula": "FeCo7Ni4", "space_group": "P-1", "property": "magnetocrystalline anisotropy and orbital moments", "method": {"name": "r²SCAN with spin–orbit coupling, in the projected form, by second variation, summed by tetrahedra, without the spins' canting", "program": "dft", "known_error": "On 20 ferromagnetic metals in our tests, given their measured structures and orders, it had the measured easy direction for 16 and the anisotropy constant within a factor of two for 10, but another order can reverse its sign. r²SCAN has no unique form for spins that can tilt. On 60 random magnets with small cells, in the DFT code but with smearing, older PAW data and coarser k-meshes, the spin–orbit part in its multicollinear form, which we trust less, differed from the projected form's by a median of 21%, and had the other sign for 6."}, "notes": ["The anisotropy field is 2K/M, the magnetic hardness is √(K/μ₀M²), and the bound on the energy product is for a coercivity as large as that field.", "The anisotropy is for 0 K, and includes the dipolar energy. We haven't tested the orbital moments against measurements.", "An element's sites are numbered as they come in the structure.", "The remaining notes are on the crystal's structure and ground state.", "r²SCAN puts the magnetic metals Cr, Fe and Co too low in energy beside many of their compounds, so one that has been made can seem unstable, most of all where that element is among its competing phases.", "r²SCAN can give a metal moments that are too large, or that the real one lacks, and can choose the wrong order."], "values": {"anisotropy_constant_MJ_per_m3": 0.82, "anisotropy_energy_meV_per_magnetic_atom": 0.056, "easy_axis": "[−0.72 −0.58 1]", "hard_axis": "[1 −0.05 0.29]", "direction_is_clear_of_the_k_point_error": true, "anisotropy_field_T": 1.2, "magnetic_hardness_parameter": 0.6, "bound_on_the_energy_product_kJ_per_m3": 573, "spin_magnetisation_T": 1.7, "orbital_moments_μB": {"spins along [−0.72 −0.58 1]": {"Fe": 0.054, "Co1": 0.092, "Co2": 0.068, "Co3": 0.074, "Co4": 0.074, "Ni1": 0.048, "Ni2": 0.048}, "spins along [−0.20 1 0.24]": {"Fe": 0.05, "Co1": 0.071, "Co2": 0.069, "Co3": 0.069, "Co4": 0.069, "Ni1": 0.049, "Ni2": 0.049}}}, "structure": {"cell": {"a": 4.046, "b": 5.383, "c": 6.172, "alpha": 77.5, "beta": 85.52, "gamma": 89.97}, "sites": [["Fe", "1a", 0, 0, 0], ["Co", "1c", 0, 0.5, 0], ["Co", "2i", -0.0398, 0.6673, 0.3339], ["Co", "2i", 0.5003, 0.7526, 0.9948], ["Co", "2i", 0.46, 0.9126, 0.337], ["Ni", "2i", -0.0404, 0.1666, 0.3341], ["Ni", "2i", 0.5406, 0.5808, 0.6673]], "relaxed_in": "r²SCAN", "starting_structure": "a calculated one from the Alexandria database"}, "ground_state": {"method": "r²SCAN", "program": "dft", "energy_above_hull_meV_per_atom": 46, "magnetic_order": "ferromagnetic"}, "notes_on_the_results": {"notes": ["Spin–orbit coupling is added to the collinear state by second variation. In r²SCAN the spin moments within atomic spheres are Fe 2.97, Co1 2.07, Co2 2.02, Co3 2.02, Co4 2.06, Ni1 0.76, Ni2 0.76 μB. The magnetic atoms are taken to be those of Fe, Co1, Co2, Co3, Co4, Ni1 and Ni2.", "The easiest direction is [−0.72 −0.58 1]. Spins along [−0.20 1 0.24] cost 0.056 meV per magnetic atom more, and along [1 −0.05 0.29], the hardest, 0.076. The barrier between the first two is K = 0.82 MJ/m³, to within about 0.02 from the k-points and how they are summed.", "In meV per magnetic atom, the energy along [−0.20 1 0.24] less that along [−0.72 −0.58 1] is made of +0.055 from spin–orbit coupling in second variation with smearing, +0.002 from removing the smearing and −0.001 from the dipolar fields between the atoms (without a sample's shape). Half the change in each element's spin–orbit energy is Fe +0.005, Co +0.040, Ni +0.010. That splits what two elements cause together equally between them, and would add up to the first part if second order were exact.", "Orbital moments are means over a site's atoms, projected on orthogonalised (Löwdin) atomic orbitals, in second variation, and positive where parallel to the atom's spin.", "The dipolar part is summed over the spin density of the run without spin–orbit coupling. It leaves out each atom's field on itself, taking an atom to be all the points that lie nearest to it.", "In its projected form, r²SCAN sees the spin density only along the direction that is being tested, so a tilt of the spins away from that direction has no exchange field. Symmetry lets the spins cant when they lie along some of these directions. The projected form leaves out the energy of that canting, which can exceed the whole anisotropy, and reverse its sign.", "The finest k-mesh has 2,520 points. The directions' energies are summed on it by tetrahedra, which have no smearing but converge more slowly with the k-mesh. The density, the spin and orbital moments and the elements' shares have a Gaussian smearing of 0.1 eV. The PAW data and the cutoff, of 561 eV, are the defaults of the DFT code."]}, "run_times": {"this_property": ["r²SCAN single point (12 atoms, 315 k-points, spin-polarised): 27 s on 16 vCPUs (Intel Xeon).", "NumPy and SciPy, dipolar sum over the spin density: 3 s on 16 vCPUs (Intel Xeon).", "r²SCAN single point with force-theorem magnetic anisotropy, continued from the converged state (12 atoms, 315 k-points, 2,520-point k-mesh for the non-self-consistent bands, spin-polarised): 6.6 min on 16 vCPUs (Intel Xeon).", "Together these used 1.9 vCPU-hours."]}}